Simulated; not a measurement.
{"formula": "Ca3Mo2Si4O14", "space_group": "C2/c", "property": "Bader charges", "method": {"name": "r²SCAN+U (U = 2.7 eV on Mo), with Bader's analysis of the density", "program": "our DFT code", "known_error": "In our tests on over 100 crystals, our DFT code's and VASP's mean charges of an element differed by 0.01 e in the median, and by about 0.3 e at most, in perchlorates, where our DFT code's match a calculation with all the electrons."}, "notes": ["Sites are numbered by element in the order of the structure's list, and are given only where an element's atoms differ by 0.05 e or more.", "A Bader charge is not an oxidation state: in a salt it's usually smaller, and in an alloy it also counts how the atoms share the space.", "Our own script averages the atoms' charges, and gives any maximum of the density on a bond between two like atoms of a non-metal or metalloid to those atoms.", "The remaining notes are on the crystal's structure and ground state.", "The gap in r²SCAN+U may be too narrow, but a U on Mo or W can also open a gap in a crystal that is really a metal.", "r²SCAN+U can choose the wrong magnetic order, or give one to a crystal that really has none."], "caution": "The crystal's structure or ground state is in some doubt; see the notes after the results.", "values": {"mean_charges_e": {"Ca": 1.65, "Mo": 1.95, "Si": 3.31, "O": -1.58}, "charges_of_unlike_sites_e": {"O1": -1.58, "O2": -1.32, "O3": -1.58, "O4": -1.55, "O5": -1.7, "O6": -1.62, "O7": -1.7}, "mean_basin_volumes_Å3": {"Ca": 12.3, "Mo": 12.4, "Si": 2.8, "O": 14.8}}, "structure": {"cell": {"a": 17.311, "b": 7.633, "c": 10.168, "beta": 123.39}, "sites": [["Ca", "4e", 0, 0.3079, 0.25], ["Ca", "8f", 0.2046, 0.0345, 0.4659], ["Mo", "4a", 0, 0, 0], ["Mo", "4e", 0, 0.7946, 0.25], ["Si", "8f", 0.1297, 0.352, 0.653], ["Si", "8f", 0.1802, 0.2878, 0.1557], ["O", "8f", 0.0578, 0.424, 0.6921], ["O", "8f", 0.0734, 0.0007, 0.7406], ["O", "8f", 0.0908, 0.2069, 0.5143], ["O", "8f", 0.1004, 0.1743, 0.0078], ["O", "8f", 0.1714, 0.4913, 0.0946], ["O", "8f", 0.19, 0.285, 0.3205], ["O", "8f", 0.2229, 0.2839, 0.8239]], "relaxed_in": "r²SCAN+U (U = 2.7 eV on Mo)", "starting_structure": "a calculated one from the Materials Project"}, "ground_state": {"method": "r²SCAN+U", "program": "our DFT code", "energy_above_hull_meV_per_atom": 71, "magnetic_order": "ferrimagnetic"}, "notes_on_the_results": {"notes": ["The remaining notes are on the crystal's structure and ground state.", "Its opposed Mo moments are equal, as in an antiferromagnet, and it counts as ferrimagnetic only because no symmetry relates their sites.", "A U works against bonds between atoms of Mo or W, and favours moments in their place. In this crystal, atoms of Mo or W have moments, and their polyhedra share edges or faces. Not all such neighbours really bond. But if these do, their moments, their couplings and the gap may be false, and a form with shorter bonds may be more stable. An oxide may also seem much more stable than it is: of 36 with such moments, the U lowered the energy above the hull in 28, and by over 100 meV per atom in 11."]}, "run_times": {"this_property": ["Our DFT code, r²SCAN+U single point with Bader charges (46 atoms, 80 k-points, spin-polarised): 82 s on 16 vCPUs (AMD EPYC)."]}}